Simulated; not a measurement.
{"formula": "SnSbAsSe", "space_group": "R3m", "property": "Mössbauer parameters", "of": {"nucleus": "121Sb"}, "method": {"name": "r²SCAN+rVV10", "program": "dft", "known_error": "In our tests its isomer shifts missed 16 measured ones by 0.5 mm/s on average, and its quadrupole couplings missed 83 measured ones of various elements, three of them Sb's, by 10% in the median."}, "notes": ["The parameters are for atoms at rest. Velocities are for the γ ray of 37.13 keV. The coupling is eQVzz, for the ground level's tabulated quadrupole moment Q of −543 mb (Stone, IAEA, INDC(NDS)-0833, 2021).", "The isomer shift is against InSb, from the density at the nucleus by a straight line that is fitted to the measured shifts of 16 sites. In our tests that line put InSb itself at +0.47 mm/s, and not at zero. How well it ranks similar crystals hasn't been tested.", "Spin–orbit coupling is left out, which can move the gradients at and beside Sn and Sb. In our tests it moved some heavy elements' by next to nothing, and Bi's in Bi₂Se₃ by over half.", "The remaining notes are on the crystal's structure and ground state.", "Without spin–orbit coupling, a narrow gap in r²SCAN+rVV10 of a compound of Sb, Te, Hg or Tl can be too wide as well as too narrow."], "structure": {"cell": {"a": 3.832, "c": 33.414}, "sites": [["Sn", "3a", 0, 0, 0], ["Sb", "3a", 0, 0, 0.4992], ["As", "3a", 0, 0, 0.1212], ["Se", "3a", 0, 0, 0.6198]], "relaxed_in": "r²SCAN+rVV10", "starting_structure": "a calculated one from the Alexandria database"}, "values": {"sites": {"Sb": {"isomer_shift_mm_per_s": -2.59, "quadrupole_coupling_mm_per_s": 8.07, "Vzz_1e21_V_per_m2": -18.4, "asymmetry": 0, "Vzz_axis": "along c"}}}, "ground_state": {"method": "r²SCAN+rVV10", "program": "dft", "energy_above_hull_meV_per_atom": 124, "magnetic_order": "none"}, "notes_on_the_results": {"notes": ["By Löwdin's projections, Sb's valence shell holds 1.79 s and 2.94 p electrons, of which the p orbital along the axis of Vzz holds 1.14 electrons, and the two across it 0.90 each on average. These counts move charge from anions to cations, so they compare only between sites with like neighbours, and to about 0.03 electron. In our tests such counts followed large changes of a gradient, but not always those of about 10%. In a few test crystals an s electron was worth about −19 mm/s of shift, and a p electron +1."]}, "run_times": {"this_property": ["r²SCAN+rVV10 single point with electric field gradients (4 atoms, 338 k-points): 10 s on 4 vCPUs (AMD EPYC).", "r²SCAN+rVV10 single point (4 atoms, 338 k-points): 21 s on 4 vCPUs (AMD EPYC).", "Together these used 2.1 vCPU-minutes."]}}